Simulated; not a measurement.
{"formula": "C7H7N2NdO8", "space_group": "P-1", "property": "band gap under pressure", "method": {"name": "r²SCAN+rVV10, from cells of slightly less and more volume with the shape and atoms relaxed, at 0 K", "program": "our DFT code", "known_error": "In our tests of r²SCAN on nine mostly stiff crystals without moments, the gap's dE/d ln V was on average 1.0 eV from the measured one and its dE/dP 7 meV per GPa, though a soft crystal's error per GPa can be many times that; none of those tests used our PAW files with 4f in the core."}, "notes": ["Its molecules, chains or layers are only weakly bound to one another, so the modulus, and any slope per GPa, is rough.", "With 4f held in the core, the band edges are those of the other electrons, and the real crystal may have a 4f level between them.", "The remaining notes are on the crystal's structure and ground state.", "Nd is calculated as trivalent, with its 4f electrons held in the core, so their moment and levels are left out. Its PAW file is pslibrary's, regenerated with an added f projector that was set by agreement with VASP.", "The gap in r²SCAN+rVV10 is usually too narrow, but the 4f levels that are left out, above all Pr's and Tb's, can really lie inside a wide gap, and make the real one narrower still."], "caution": "Some of these results are doubtful; see the notes after them.", "structure": {"cell": {"a": 7.787, "b": 8.568, "c": 8.639, "alpha": 115.43, "beta": 100.33, "gamma": 97.49}, "sites": [["Nd", "2i", 0.1609, 0.4182, 0.1766], ["C", "2i", 0.0726, 0.9951, 0.072], ["C", "2i", 0.1081, 0.3452, 0.7515], ["C", "2i", 0.227, 0.2211, 0.7469], ["C", "2i", 0.2429, 0.0895, 0.5889], ["C", "2i", 0.4198, 0.131, 0.9038], ["C", "2i", 0.4349, -0.0022, 0.7453], ["C", "2i", 0.4405, 0.5239, 0.5655], ["O", "2i", 0.0058, 0.3243, 0.6123], ["O", "2i", 0.0571, 0.849, 0.0761], ["O", "2i", 0.0785, 0.7026, 0.715], ["O", "2i", 0.1127, 0.4672, 0.9039], ["O", "2i", 0.1931, 0.1325, 0.1733], ["O", "2i", 0.2816, 0.5239, 0.5023], ["O", "2i", 0.3009, 0.7238, 0.2508], ["O", "2i", 0.4903, 0.4407, 0.2779], ["N", "2i", 0.3125, 0.2393, 0.9045], ["N", "2i", 0.3446, 0.976, 0.5888], ["H", "2i", 0.023, 0.7165, 0.6124], ["H", "2i", 0.1602, 0.6283, 0.6651], ["H", "2i", 0.172, 0.0748, 0.4613], ["H", "2i", 0.2287, 0.7717, 0.1848], ["H", "2i", 0.3251, 0.8123, 0.3784], ["H", "2i", 0.495, 0.152, 0.0321], ["H", "2i", 0.4767, 0.0901, 0.2545]], "relaxed_in": "r²SCAN+rVV10", "starting_structure": "a measured one from the Crystallography Open Database"}, "values": {"gap_slope_with_pressure_meV_per_GPa": 27.1, "gap_slope_with_log_volume_eV": -0.72, "least_direct_gap_slope_with_log_volume_eV": -0.74, "hydrostatic_bulk_modulus_GPa": 26.7}, "ground_state": {"method": "r²SCAN+rVV10", "program": "our DFT code", "energy_above_hull_meV_per_atom": 147, "band_gap_eV": 3.14, "magnetic_order_without_4f_moments": "none"}, "notes_on_the_results": {"notes": ["With 2% less and more volume (steps of 0.02 in ln V), and the shape and atoms relaxed, the pressure changes by +0.56 and −0.51 GPa, which is a bulk modulus of 26.7 GPa. Each 1% of volume changes a by 0.66%, b by 0.14% and c by 0.23%, and the angles too.", "The r²SCAN+rVV10 gap changes by +14 meV when squeezed and by −15 meV when stretched, so dE/d ln V is −0.72 eV and dE/dP is 27.1 meV per GPa.", "The least direct gap changes by +14 meV when squeezed and by −16 meV when stretched, so its dE/d ln V is −0.74 eV and its dE/dP is 27.7 meV per GPa.", "A slope of under 1 eV in the volume is within the method's error, so even its sign is unsure."]}, "run_times": {"this_property": ["Our DFT code, r²SCAN+rVV10 relaxation in a fixed cell, 11 runs (50 atoms, 96 k-points): from 37 s (2 steps) to 1.8 min (9 steps) on 16 vCPUs (AMD EPYC), summing to 16 min.", "Our DFT code, r²SCAN+rVV10 single point with band energies, 3 runs (50 atoms, 3×3×3 k-mesh, bands at 53 k-points): 16 to 19 s each on 16 vCPUs (AMD EPYC), summing to 53 s.", "Together these used 4.4 vCPU-hours."]}}